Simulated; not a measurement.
{"formula": "MgZn7Se8", "space_group": "F-43m", "property": "a dopant's or impurity's charge states, levels and formation energy", "of": {"defect": "Bi on Mg's site"}, "series": ["Guests on Mg's site in MgZn7Se8 (F-43m)", "Bi on Mg's site in different crystals"], "results": {"r²SCAN": {"method": {"name": "r²SCAN supercell at one k-point, searched from several starting structures in PBEsol, corrected for its size, and set against HSE06's band edges, with the energies of the states that are stable or nearly so from a larger supercell of 128 atoms", "program": "VASP 6.6.1 for the supercells and the alignment of the band edges, and our DFT code for the host's permittivities, gap in HSE06 and competing phases, with our own scripts for the search, the relaxations and the size correction", "known_error": "As it's run here, against 16 measured levels of s and p elements on a site (12 in Si or Ge), this method was 0.09 eV off on average, or 7% of the gap (34% at worst), where guessing mid-gap is 31% off. That passed our mark. It gave no value for 2 more. The tests of the method as it's run here weren't blind: the calculation, and our rules for which values count, were refined after results on those cases had been seen, though nothing was fitted to them. Formation energies were checked only for 8 interstitial 3d metals in Si, and were 0.43 eV (16%) from measured ones on average, and mostly too low.", "formation_energies": "They are VASP's, all raised by 0.01 eV, which is our DFT code's difference from it on single points at a charge of +1, each with its own elements. That is because VASP's PAW files here are lighter."}, "values": {"host_band_gap_in_HSE06_eV": 2.5, "stable_charges": [1, 0], "further_charges_may_be_stable": true, "transition_levels": [{"charges": "+1/0", "rests_on": "the carrier's orbital in the distorted cell without it, which avoids self-interaction", "above_valence_band_eV": 2.07, "below_conduction_band_eV": 0.43, "kind": "electron localised at the defect"}], "formation_energy_with_fermi_level_at_valence_band_top_eV": {"+1": -0.03, "0": 2.04}, "formation_energy_with_fermi_level_in_mid_gap_eV": 1.22, "growth_for_these_energies": {"favours_the_defect": "most", "chemical_potentials_from_elements_at_0_K_eV": {"Bi": 0.0, "Mg": -2.23}, "in_equilibrium_with": ["the phases into which the crystal would decompose, in its place", "elemental Bi", "solid Bi₂Se₃ from the Materials Project", "solid MgSe from the Materials Project"]}, "unpaired_electrons": {"+1": 0, "0": 1}, "capture_of_a_carrier": {"charge_before": 0, "captures": "hole", "zero_phonon_line_eV": 2.07, "relaxation_energy_eV": 0.73, "mean_phonon_energy_meV": 14, "huang_rhys_factor": 51.4, "classical_barrier_to_nonradiative_capture_eV": 0.61, "emission_peak_if_radiative_eV": 1.34, "emission_width_at_300_K_eV": 0.46}}, "bader_charges": {"method": "Bader's partition of r²SCAN's density in our DFT code, on VASP's structures and spins, in units of e. They are usually much smaller than formal charges.", "by_the_cell's_charge": {"+2": {"guest": 1.1, "atom_that_it_replaces": 1.64, "nearest_neighbours": [{"element": "Se", "count": 4, "mean_charge": -0.69, "in_the_perfect_crystal": -1.04}]}, "+1": {"guest": 1.1, "atom_that_it_replaces": 1.64, "nearest_neighbours": [{"element": "Se", "count": 4, "mean_charge": -0.79, "in_the_perfect_crystal": -1.04}]}}}, "second_code": {"method": "Our DFT code repeated the stable states in r²SCAN as single points on VASP's structures and spins, with its own PAW files and its own energies of the elements. It then searched each for a lower electronic state, with the spin free and the atoms held. The structures, the band edges, any change in a larger supercell and any hydrogen-like estimate are taken from the first calculation, so those aren't checked. For a localised carrier only the closed shell at its structure was repeated, since its energy is taken from that.", "levels_above_valence_band": {"(+1/0)": {"VASP_eV": 2.07, "dft_eV": 2.08, "difference_as_percent_of_the_gap": 0.4}}, "formation_energy_from_the_elements_in_mid_gap": {"VASP_eV": 3.43, "dft_eV": 3.45, "difference_as_percent": 0.4}, "search_by_charge": {"+2": "It found no state more than 0.05 eV lower.", "+1": "It found no state more than 0.05 eV lower."}}}, "HSE06": {"method": {"name": "HSE06 supercell at one k-point, with the atoms relaxed from where r²SCAN left them after a search in PBEsol, and corrected for its size, with r²SCAN's changes of energy in a larger supercell of 128 atoms", "program": "Our DFT code, after the semilocal runs in VASP 6.6.1, with our own scripts for the search, the relaxations and the size correction", "known_error": "As it's run here, against 18 measured levels of s and p elements on a site (13 in Si or Ge), this method was 0.08 eV off on average, or 9% of the gap (36% at worst), and mostly too high, where guessing mid-gap is 32% off. That passed our mark. The tests of the method as it's run here weren't blind: the calculation, and our rules for which values count, were refined after results on those cases had been seen, though nothing was fitted to them."}, "values": {"host_band_gap_eV": 2.5, "stable_charges": [1, 0], "further_charges_may_be_stable": true, "transition_levels": [{"charges": "+1/0", "above_valence_band_eV": 2.18, "below_conduction_band_eV": 0.31}], "capture_of_a_carrier": {"charge_before": 0, "captures": "hole", "zero_phonon_line_eV": 2.18, "relaxation_energy_eV": 0.76, "mean_phonon_energy_meV": 14, "huang_rhys_factor": 54.7, "classical_barrier_to_nonradiative_capture_eV": 0.66, "emission_peak_if_radiative_eV": 1.42, "emission_width_at_300_K_eV": 0.47}}}, "DD-RSH-CAM": {"method": {"name": "DD-RSH-CAM supercell at one k-point, with the atoms relaxed from where r²SCAN left them after a search in PBEsol, and corrected for its size, with r²SCAN's changes of energy in a larger supercell of 128 atoms", "program": "Our DFT code, after the semilocal runs in VASP 6.6.1, with our own scripts for the search, the relaxations and the size correction", "known_error": "As it's run here, against 16 measured levels of s and p elements on a site (13 in Si or Ge), this method was 0.10 eV off on average, or 10% of the gap (42% at worst), and mostly too high, where guessing mid-gap is 31% off. That passed our mark. It gave no value for 2 more. The tests of the method as it's run here weren't blind: the calculation, and our rules for which values count, were refined after results on those cases had been seen, though nothing was fitted to them."}, "values": {"host_band_gap_eV": 3.2, "stable_charges": [1, 0], "further_charges_may_be_stable": true, "transition_levels": [{"charges": "+1/0", "above_valence_band_eV": 2.5, "below_conduction_band_eV": 0.71}]}}}, "formation_energy_from_the_elements_in_mid_gap": {"about": "The guest comes from its element at 0 K, and any atom that it replaces returns to its own, so no compound limits their chemical potentials. The Fermi level is in the middle of HSE06's gap, and each method has its own lowest charge there. The elements have r²SCAN's structures and magnetic orders in each method, but for weak moments and moves worth under 0.05 eV, and any change that r²SCAN found in a larger supercell is added in each. Unless it's noted otherwise, the r²SCAN and rev-vdW-DF2 values are VASP's, shifted by our DFT code's difference from it on single points in r²SCAN. The HSE06 value comes from the same code and supercells as its levels, with no dispersion forces. The rev-vdW-DF2 value comes from single points in VASP on r²SCAN's structures and spins, at each charge within 0.5 eV of the lowest in r²SCAN. HSE06's and rev-vdW-DF2's formation energies haven't been checked against measurements.", "r²SCAN": {"program": "VASP, shifted towards our DFT code", "charge": 1, "energy_eV": 3.45}, "HSE06": {"program": "our DFT code", "charge": 1, "energy_eV": 3.47, "by_charge_with_fermi_level_at_valence_band_top_eV": {"+1": 2.23, "0": 4.41}}, "rev-vdW-DF2": {"program": "VASP, shifted towards our DFT code", "charge": 1, "energy_eV": 3.17}, "agreement": {"on_the_sign": "they agree", "spread_eV": 0.3, "spread_as_percent_of_the_mean_size": 9}}, "explaining_quantities": {"about": "These are for the first supercell, and the charges that came out stable, except those whose energy is only an estimate. Each functional relaxes from the last one's structure, and stops once it's predicted to gain under 8 meV more (16 in r²SCAN, after its first step), so distances may be a few hundredths of an Å off its own minimum, or still the last one's. One k-point can split bonds that should be equal, by as much as 6% for a soft centre in a narrow gap, and so a splitting of that size doesn't show a real distortion. A guest's move off its site may be false too. Orbitals are Kohn–Sham ones at the supercell's one k-point, which misses the band edges, and count from that functional's own valence-band top with no correction for the cell's charge, so they aren't transition levels. The nearest atoms needn't all be bonded.", "host_band_edges_on_r²SCAN's_structure_with_the_mean_potentials_aligned": {"r²SCAN": {"valence_band_top_eV": 0.0, "conduction_band_bottom_eV": 1.95}, "HSE06": {"valence_band_top_eV": -0.34, "conduction_band_bottom_eV": 2.16}}, "host_static_permittivity_in_r²SCAN_principal_values": [9.2, 9.2, 9.2], "r²SCAN": {"moments_and_shares": "within VASP's atomic spheres", "nearest_atoms_of_the_replaced_atom_Å": {"Se": [2.52, 2.52, 2.52, 2.52]}, "by_charge": {"+2": {"is_settled": false, "no_atom_moved_in_this_functional": true, "nearest_atoms_Å": {"Se": [2.72, 2.72, 2.72, 2.73]}, "guest_off_its_site_Å": 0.04, "largest_move_of_a_host_atom_Å": 0.25, "the_cell's_moment_μB": 1, "moment_on_the_guest_μB": 0.0, "highest_filled_orbital": {"eV": -0.18, "percent_on_the_guest": 12}, "lowest_empty_orbital": {"eV": 0.24, "percent_on_the_guest": 13}}, "+1": {"nearest_atoms_Å": {"Se": [2.78, 2.79, 2.8, 2.81]}, "guest_off_its_site_Å": 0.05, "largest_move_of_a_host_atom_Å": 0.3, "the_cell's_moment_μB": 0, "highest_filled_orbital": {"eV": 0.17, "percent_on_the_guest": 12}, "lowest_empty_orbital": {"eV": 2.61, "percent_on_the_guest": 39}}, "0": {"nearest_atoms_Å": {"Se": [2.77, 2.78, 2.78, 3.17]}, "guest_off_its_site_Å": 0.75, "largest_move_of_a_host_atom_Å": 0.41, "percent_of_the_trapped_carrier_on_the_guest": 56}}}, "HSE06": {"moments_and_shares": "Hirshfeld's and Voronoi's, in our DFT code", "nearest_atoms_of_the_replaced_atom_Å": {"Se": [2.52, 2.52, 2.52, 2.52]}, "by_charge": {"+2": {"is_settled": false, "nearest_atoms_Å": {"Se": [2.71, 2.71, 2.71, 2.72]}, "guest_off_its_site_Å": 0.03, "largest_move_of_a_host_atom_Å": 0.23, "the_cell's_moment_μB": 1, "moment_on_the_guest_μB": 0.04, "highest_filled_orbital": {"eV": 0.01, "percent_on_the_guest": 10}, "lowest_empty_orbital": {"eV": 0.81, "percent_on_the_guest": 11}}, "+1": {"nearest_atoms_Å": {"Se": [2.75, 2.77, 2.77, 2.77]}, "guest_off_its_site_Å": 0.06, "largest_move_of_a_host_atom_Å": 0.27, "the_cell's_moment_μB": 0, "highest_filled_orbital": {"eV": 0.34, "percent_on_the_guest": 10}, "lowest_empty_orbital": {"eV": 3.17, "percent_on_the_guest": 29}}, "0": {"nearest_atoms_Å": {"Se": [2.77, 2.77, 2.77, 3.17]}, "guest_off_its_site_Å": 0.79, "largest_move_of_a_host_atom_Å": 0.39, "the_cell's_moment_μB": 1, "moment_on_the_guest_μB": 0.53, "highest_filled_orbital": {"eV": 1.71, "percent_on_the_guest": 44}, "lowest_empty_orbital": {"eV": 2.95, "percent_on_the_guest": 40}}}}, "DD-RSH-CAM": {"moments_and_shares": "Hirshfeld's and Voronoi's, in our DFT code", "nearest_atoms_of_the_replaced_atom_Å": {"Se": [2.51, 2.51, 2.51, 2.51]}, "by_charge": {"+2": {"is_settled": false, "nearest_atoms_Å": {"Se": [2.7, 2.7, 2.7, 2.71]}, "guest_off_its_site_Å": 0.04, "largest_move_of_a_host_atom_Å": 0.23, "the_cell's_moment_μB": 1, "moment_on_the_guest_μB": 0.04, "highest_filled_orbital": {"eV": 0.12, "percent_on_the_guest": 11}, "lowest_empty_orbital": {"eV": 1.35, "percent_on_the_guest": 12}}, "+1": {"nearest_atoms_Å": {"Se": [2.75, 2.77, 2.77, 2.77]}, "guest_off_its_site_Å": 0.06, "largest_move_of_a_host_atom_Å": 0.28, "the_cell's_moment_μB": 0, "highest_filled_orbital": {"eV": 0.46, "percent_on_the_guest": 11}, "lowest_empty_orbital": {"eV": 3.7, "percent_on_the_guest": 36}}, "0": {"nearest_atoms_Å": {"Se": [2.74, 2.74, 2.76, 3.14]}, "guest_off_its_site_Å": 0.78, "largest_move_of_a_host_atom_Å": 0.39, "the_cell's_moment_μB": 1, "moment_on_the_guest_μB": 0.53, "highest_filled_orbital": {"eV": 1.89, "percent_on_the_guest": 44}, "lowest_empty_orbital": {"eV": 3.51, "percent_on_the_guest": 42}}}}}, "structure": {"host": {"relaxed_in": "r²SCAN", "relaxed_by": "our DFT code", "cell": {"a": 11.404}, "sites": [["Mg", "4a", 0, 0, 0], ["Zn", "4b", 0.5, 0.5, 0.5], ["Zn", "24g", 0.0001, 0.25, 0.25], ["Se", "16e", 0.128, 0.128, 0.128], ["Se", "16e", 0.6251, 0.6251, 0.6251]], "starting_structure": "an ordered model of a disordered alloy, made by putting other elements into a structure from the Materials Project or the Crystallography Open Database and relaxing it with the learned potential PET-OMat"}, "defect_in_r²SCAN": {"supercell_vectors_Å": [[0.0, 11.404, 0.0], [-11.404, 0.0, 0.0], [0.0, 0.0, 11.404]], "the_16_nearest_atoms_from_the_guest_by_charge_Å": {"+2, not settled": [["Se", 1.59, -1.53, -1.59], ["Se", 1.59, 1.59, 1.53], ["Se", -1.53, 1.59, -1.58], ["Se", -1.57, -1.57, 1.58], ["Zn", -2.9, -2.9, -0.08], ["Zn", -0.03, -2.88, -2.93], ["Zn", -2.89, -0.03, -2.93], ["Zn", 0.09, -2.9, 2.91], ["Zn", -2.91, 0.09, 2.91], ["Zn", 2.94, -2.88, 0.04], ["Zn", 2.93, -0.03, 2.89], ["Zn", -2.89, 2.94, 0.04], ["Zn", -0.04, 2.94, 2.89], ["Zn", 2.94, 0.1, -2.93], ["Zn", 0.1, 2.94, -2.93], ["Zn", 2.93, 2.94, -0.09]], "+1": [["Se", -1.62, -1.6, 1.6], ["Se", 1.57, -1.67, -1.59], ["Se", -1.68, 1.58, -1.59], ["Se", 1.58, 1.59, 1.69], ["Zn", 2.87, 2.87, 0.0], ["Zn", 2.87, -0.01, -2.88], ["Zn", -0.02, 2.88, -2.88], ["Zn", 2.88, -2.96, 0.06], ["Zn", 2.88, -0.07, 2.96], ["Zn", -0.08, -2.96, -2.89], ["Zn", -2.97, 2.89, 0.06], ["Zn", 0.01, -2.93, 2.93], ["Zn", -2.97, -0.07, -2.89], ["Zn", -0.08, 2.89, 2.97], ["Zn", -2.94, 0.02, 2.93], ["Zn", -2.94, -2.94, -0.02]], "0": [["Se", -2.16, 1.23, -1.22], ["Se", 1.23, -2.17, -1.22], ["Se", 1.23, 1.22, 2.17], ["Se", -1.82, -1.83, 1.84], ["Zn", -0.45, 2.47, -2.47], ["Zn", 2.48, -0.46, -2.46], ["Zn", 2.48, 2.47, 0.46], ["Se", 1.0, 0.99, -3.83], ["Se", 1.0, 3.84, -0.98], ["Se", 3.85, 0.98, -0.97], ["Zn", -3.37, -0.48, -2.47], ["Zn", -3.37, 2.47, 0.49], ["Zn", -0.48, -3.38, -2.47], ["Zn", -0.47, 2.47, 3.38], ["Zn", 2.48, -0.48, 3.38], ["Zn", 2.48, -3.38, 0.49]]}}}, "notes": {"on all the methods": ["Charges from +3 to +1 were calculated, and 0 only with a trapped electron, in a supercell of 64 atoms whose images lie 11.4 Å apart. There, at one mean-value k-point, away from Γ, VASP relaxed 29 defect structures with PBEsol, and then, with r²SCAN, the best at each charge that the defect held. A relaxation stops, often at its first step in the second functional, once it is predicted to gain under 4 meV more in the first or 8 meV in the second (16 after its first step), and that gain is counted. One that runs out of steps may have up to 50 meV left. The size correction (after Kumagai and Oba) uses a static permittivity of 9.2. Of the structures in PBEsol, 20 began from random distortions, at charges of +3, +2 and +1. Where PBEsol left other forms near the best there, the lowest few were relaxed in r²SCAN too. That stage found no clearly lower state that is counted.", "Only the nearest neighbours are listed, so longer bonds may be left out.", "Every value leaves out spin–orbit coupling, which in r²SCAN narrows the host's gap by 0.12 eV (6%).", "The host was relaxed with its symmetry kept. On a coarser k-mesh that both codes took, VASP's gap with the supercell's PAW files differs from our DFT code's in HSE06 by −0.019 eV (−0.7%), and in DD-RSH-CAM by −0.023 eV (−0.7%).", "DD-RSH-CAM's share of exact exchange comes from the electronic permittivity in r²SCAN, and wasn't made self-consistent. Fitted to the screening in the random-phase approximation on r²SCAN's bands, its inverse range is 1.22 Å⁻¹.", "The search can still miss a lower structure. In 91 settled defects of a random sample, twelve further random starting structures at each charge that they held lowered the least energy at some Fermi level by over 0.1 eV in 11, in r²SCAN's first supercell. The median of those falls was 0.4 eV (17% of the gap), and the largest 1.9 eV. Counting unstable charges too, 27 of 424 states fell by over 0.1 eV. This record's values include no such further random structures.", "To scale any error here, 0.1 eV is 4% of this crystal's gap in HSE06. The tests and other runs of ours that the methods' notes cite mostly used earlier builds of the programs."], "on r²SCAN": ["Aligned by the mean electrostatic potential, HSE06's valence-band top lies 0.34 eV below r²SCAN's, and its conduction-band bottom 0.20 eV above r²SCAN's, whose gap is 1.95 eV with the supercell's settings. Unless it is said below, a deep level stays put while those edges move, so its depth changes by that edge's shift.", "With r²SCAN, VASP also relaxed the states that are stable or nearly so in a larger supercell, of 128 atoms whose images lie 16.1 Å apart, and corrected them likewise. That changed their energies by +0.03 eV at +2, +0.01 eV at +1 and +0.02 eV at 0 with the electron trapped. The results include those changes, while the structures are the first cell's. Any other charge takes the change of the nearest one that was repeated without a trapped carrier. Counting from the valence-band top, the first cell alone gave (+2/+1) at 0.12 eV; (+1/0) at 2.06 eV. Not all of that is settled.", "At the level (+1/0) the electron is localised on a single Bi (one with 4 Se neighbours). Its energy is taken from the orbital that it fills, in the distorted cell with that orbital empty, since r²SCAN would spread it out, and moves with the conduction-band bottom from r²SCAN to HSE06. It isn't known whether the defect can turn negative, since no starting structure put a second electron into the first one's distortion.", "At a charge of +2, with one unpaired electron and 81% of the atoms' spin on four Se, it has 4 Se at 2.72 Å, where Mg had 4 Se at 2.53 Å. At a charge of +1, it has 4 Se at 2.80 Å, where Mg had 4 Se at 2.53 Å. At a charge of 0 the defect has the localised electron. 56% of its orbital is on one Bi, with 17% on one Se nearby. The Bi's 4 bonds to Se, of 2.80 Å, change by between −0.03 and +0.39 Å. The Bi moves 0.62 Å relative to those neighbours.", "These energies put the crystal 8 meV per atom above its competing phases of other formulas, which is within the functional's error, so it is taken as level with them, which narrows the chemical potentials' range or fixes them.", "At a charge of 0 the defect can capture a hole from the valence-band top, which frees 2.07 eV. The atoms then move, by 10.5 amu^½ Å in mass-weighted distance, and give 0.73 eV to phonons, so the emission peaks at 1.34 eV. That relaxation includes its change of +0.12 eV from the first supercell to the larger one in r²SCAN. Of the first supercell's 0.61 eV, 0.08 eV is the correction for the cell's size, mostly for the ions' polarisation beyond it. The motion and its forces are only those within the cell. By the forces that set off that motion, the phonons' mean energy is 14 meV, and so the Huang–Rhys factor is 51. That makes the band 0.24 eV wide at half its height in the cold, and 0.46 eV at 300 K. The two states' parabolas cross 0.61 eV up, which is the classical barrier to capture without light. Any error in HSE06's gap passes into these energies. Stiff modes rule the phonons' mean energy, so the Huang–Rhys factor is a lower bound. In our tests of an earlier version of this method in GaN, emission peaks were 0.15 to 0.9 eV too low, or 4 to 26% of its gap.", "Spin–orbit coupling is left out, and could move a level in the 6p shell of Bi by half an eV or more, though hardly one in its 6s shell. No run was made at a negative charge, since the search stops where PBEsol shows no level of the defect's own for more electrons, so such a state isn't ruled out.", "At a charge of +2 the last hole lies on the host, is repelled by the defect, and is bound by less than the valence-band top moves from r²SCAN to HSE06, so that charge isn't counted. Whether a charge more positive than +1 is stable isn't known, since that turns on an energy that this method can't give.", "These numbers aren't settled, and are only for information. With the Fermi level at the valence-band top, the formation energy came out at 0.27 eV at a charge of +3 and −0.13 eV at +2. Counted from the valence-band top, the runs put the level (+2/+1) at 0.10 eV.", "With the Fermi level less than 0.03 eV above the valence-band top its energy is below zero, so it would form until it had pushed the Fermi level back.", "HSE06 often makes so wide a gap too narrow, by a few tenths of an eV or, in the widest, by over 2 eV, so levels may lie further from one edge or both than is given, and one just inside the true gap may be missed. The edges' error also passes into the formation energies of charged states, and of those with a shallow or localised carrier.", "The chemical potentials rest on energies at 0 K in r²SCAN, by our DFT code, of the elements, the host and any competing phases, each relaxed within its symmetry and searched for lower magnetic states in small cells. Those phases were picked from lists of known and predicted crystals by earlier calculations and learned potentials' estimates, so one may have been missed. Unmeasured cells that seem to be only the host with a little of the guest weren't counted."], "on HSE06": ["Our DFT code then relaxed the perfect cell and four of the defect's structures in HSE06, on the same lattice. The perfect cell's atoms hardly moved. The valence-band top and the gap of 2.50 eV are HSE06's by our DFT code for the crystal's own cell, whose atoms were relaxed likewise, but on a k-mesh and with its symmetry kept. That hardly changed the gap.", "A charge of +2 isn't counted, since in r²SCAN the last carrier at +2 lies on the host, and is repelled by the defect.", "At each structure's end our DFT code searched for a lower electronic state, with the net spin free. The atoms were held in that search, so it can miss a state that is lower only once they have moved. For the states that count it found none more than 0.03 eV lower.", "With r²SCAN, VASP also relaxed the states that are stable or nearly so in a larger supercell, of 128 atoms whose images lie 16.1 Å apart, and corrected them likewise. That changed their energies by +0.03 eV at +2, +0.01 eV at +1 and +0.02 eV at 0. HSE06 wasn't run in that cell, and its energies at those charges are given the same changes. Any other charge takes the change of the nearest one that was repeated without a trapped carrier. Where its own electron is spread and not trapped, that state takes the change of the one without it.", "As the Fermi level rises through the gap, the defect's charge seems to go from +2 to +1, then 0. (+2/+1) isn't settled, and came out 0.14 eV above the valence-band top and 2.36 eV below the conduction-band bottom. (+1/0) lies 2.18 eV above the valence-band top and 0.31 eV below the conduction-band bottom. No negative state was found to be stable in the gap (but no starting structure put a second electron into the first one's distortion).", "Counting from the valence-band top, the study from r²SCAN's energies, in the same gap, has (+2/+1) at 0.10 eV; (+1/0) at 2.07 eV. That study's energy at a charge of 0 isn't plain r²SCAN's, whose self-interaction tends to spread a carrier. The trapped electron's energy is taken from its orbital, as calculated in the same structure without that carrier. Not all of that study's levels are settled.", "At a charge of +2, with one unpaired electron and 75% of the atoms' spin on four Se, it has 4 Se at 2.71 Å, where Mg had 4 Se at 2.53 Å. At a charge of +1, it has 4 Se at 2.77 Å, where Mg had 4 Se at 2.53 Å. At a charge of 0, with one unpaired electron and 53% of the atoms' spin on one Bi, it has 4 Se at 2.77 to 3.17 Å, where Mg had 4 Se at 2.53 Å, and lies 0.8 Å off the site.", "The defect's own relaxation in HSE06 gained 0.05 eV at +3, 0.02 eV at +2, 0.03 eV at +1 and 0.01 eV at 0. With self-interaction taken out, the study in r²SCAN traps an electron 0.43 eV from the conduction-band bottom, at a charge of 0. Methods can differ by half an eV or more on such a carrier, even on one structure.", "At a charge of 0 the defect can capture a hole from the valence-band top, which frees 2.18 eV. The atoms then move, by 11.1 amu^½ Å in mass-weighted distance, and give 0.76 eV to phonons, so the emission peaks at 1.42 eV. That relaxation includes its change of +0.12 eV from the first supercell to the larger one in r²SCAN. Of the first supercell's 0.64 eV, 0.08 eV is the correction for the cell's size, mostly for the ions' polarisation beyond it. The motion and its forces are only those within the cell. By the forces that set off that motion, the phonons' mean energy is 14 meV, and so the Huang–Rhys factor is 55. That makes the band 0.24 eV wide at half its height in the cold, and 0.47 eV at 300 K. The two states' parabolas cross 0.66 eV up, which is the classical barrier to capture without light. Any error in HSE06's gap passes into these energies. Stiff modes rule the phonons' mean energy, so the Huang–Rhys factor is a lower bound. This hybrid's light, as it's calculated here, wasn't checked against measurement.", "Spin–orbit coupling is left out, and could move a level in the 6p shell of Bi by half an eV or more, though hardly one in its 6s shell. No run was made at a negative charge, since the search stops where PBEsol shows no level of the defect's own for more electrons, so such a state isn't ruled out. That near the valence-band top, and at so high a charge, (+2/+1) may not lie in the gap at all, given the error of the correction for the cell's size.", "HSE06 often makes so wide a gap too narrow, by a few tenths of an eV or, in the widest, by over 2 eV, so levels may lie further from one edge or both than is given, and one just inside the true gap may be missed."], "on DD-RSH-CAM": ["Our DFT code then relaxed the perfect cell and four of the defect's structures in DD-RSH-CAM, on the same lattice. The perfect cell's atoms moved by up to 0.01 Å, which gained 0.02 eV, and the defect's structures were given the same moves beforehand. The valence-band top and the gap of 3.20 eV are DD-RSH-CAM's by our DFT code for the crystal's own cell, whose atoms were relaxed likewise, but on a k-mesh and with its symmetry kept. That hardly changed the gap. DD-RSH-CAM's share of exact exchange falls from 100% at short range to 16% at long range, which is the inverse of the crystal's electronic permittivity, and is half way between at 0.4 Å.", "A charge of +2 isn't counted, since in r²SCAN the last carrier at +2 lies on the host, and is repelled by the defect.", "At each structure's end our DFT code searched for a lower electronic state, with the net spin free. The atoms were held in that search, so it can miss a state that is lower only once they have moved. For the states that count it found none more than 0.03 eV lower.", "With r²SCAN, VASP also relaxed the states that are stable or nearly so in a larger supercell, of 128 atoms whose images lie 16.1 Å apart, and corrected them likewise. That changed their energies by +0.03 eV at +2, +0.01 eV at +1 and +0.02 eV at 0. DD-RSH-CAM wasn't run in that cell, and its energies at those charges are given the same changes. Any other charge takes the change of the nearest one that was repeated without a trapped carrier. Where its own electron is spread and not trapped, that state takes the change of the one without it.", "As the Fermi level rises through the gap, the defect's charge seems to go from +2 to +1, then 0. (+2/+1) isn't settled, and came out 0.47 eV above the valence-band top and 2.73 eV below the conduction-band bottom. (+1/0) lies 2.50 eV above the valence-band top and 0.71 eV below the conduction-band bottom. No negative state was found to be stable in the gap (but no starting structure put a second electron into the first one's distortion).", "Counting from the valence-band top, the study from r²SCAN's energies, in HSE06's gap of 2.5 eV, has (+2/+1) at 0.10 eV; (+1/0) at 2.07 eV. That puts (+2/+1) 2.39 eV and (+1/0) 0.43 eV below HSE06's conduction-band bottom. That study's energy at a charge of 0 isn't plain r²SCAN's, whose self-interaction tends to spread a carrier. The trapped electron's energy is taken from its orbital, as calculated in the same structure without that carrier. Not all of that study's levels are settled.", "At a charge of +2, with one unpaired electron and 76% of the atoms' spin on four Se, it has 4 Se at 2.70 Å, where Mg had 4 Se at 2.52 Å. At a charge of +1, it has 4 Se at 2.76 Å, where Mg had 4 Se at 2.52 Å. At a charge of 0, with one unpaired electron and 53% of the atoms' spin on one Bi, it has 4 Se at 2.74 to 3.14 Å, where Mg had 4 Se at 2.52 Å, and lies 0.8 Å off the site.", "The defect's own relaxation in DD-RSH-CAM gained 0.06 eV at +3, 0.02 eV at +2, 0.02 eV at +1 and 0.01 eV at 0. With self-interaction taken out, the study in r²SCAN traps an electron 0.43 eV from the conduction-band bottom, at a charge of 0. Methods can differ by half an eV or more on such a carrier, even on one structure.", "At a charge of 0 the defect can capture a hole from the valence-band top, which frees 2.50 eV. That relaxation includes its change of +0.12 eV from the first supercell to the larger one in r²SCAN. Of the first supercell's 0.61 eV, 0.08 eV is the correction for the cell's size, mostly for the ions' polarisation beyond it. The motion and its forces are only those within the cell. By the forces that set off that motion, the phonons' mean energy is 15 meV, and so the Huang–Rhys factor is 49. That makes the band 0.25 eV wide at half its height in the cold, and 0.46 eV at 300 K. The two states' parabolas cross 1.1 eV up, which is the classical barrier to capture without light. Any error in DD-RSH-CAM's gap passes into these energies. Stiff modes rule the phonons' mean energy, so the Huang–Rhys factor is a lower bound. This hybrid's light, as it's calculated here, wasn't checked against measurement.", "Spin–orbit coupling is left out, and could move a level in the 6p shell of Bi by half an eV or more, though hardly one in its 6s shell. No run was made at a negative charge, since the search stops where PBEsol shows no level of the defect's own for more electrons, so such a state isn't ruled out."]}, "run_times": ["HSE06 single point, with a search for lower states, in our DFT code, 2 runs (64 atoms): 113 to 235 s each on 8 vCPUs (AMD EPYC, Intel Xeon).", "HSE06 relaxation, with a search for lower states, in our DFT code, 5 runs (64 atoms): 91 to 1,157 s each on 8 vCPUs (AMD EPYC, Intel Xeon).", "HSE06 band edges of the host in our DFT code (16 atoms): 20 s on 16 vCPUs (AMD EPYC).", "HSE06 relaxation of the host's own cell in our DFT code (16 atoms): 105 s on 8 vCPUs (Intel Xeon).", "HSE06 band edges of the host in our DFT code (16 atoms): 64 s on 8 vCPUs (AMD EPYC).", "DD-RSH-CAM single point, with a search for lower states, in our DFT code, 2 runs (64 atoms): 145 to 280 s each on 8 vCPUs (AMD EPYC).", "DD-RSH-CAM relaxation, with a search for lower states, in our DFT code, 5 runs (64 atoms): 210 to 894 s each on 8 vCPUs (AMD EPYC, Intel Xeon).", "DD-RSH-CAM band edges of the host in our DFT code (16 atoms): 48 s on 16 vCPUs (AMD EPYC).", "DD-RSH-CAM relaxation of the host's own cell in our DFT code (16 atoms): 224 s on 8 vCPUs (Intel Xeon).", "DD-RSH-CAM band edges of the host in our DFT code (16 atoms): 260 s on 8 vCPUs (Intel Xeon).", "HSE06 single point of a reference in our DFT code, 2 runs (2 atoms): 16 to 17 s each on 8 vCPUs (AMD EPYC).", "r²SCAN single point, with a search for lower states, in our DFT code, 4 runs (64 atoms): 53 to 153 s each on 8 vCPUs (AMD EPYC).", "r²SCAN single point of a reference in our DFT code, 2 runs (2 atoms): 3 to 16 s each on 8 vCPUs (AMD EPYC, Intel Xeon).", "G₀W₀ of the host in our DFT code (16 atoms): 23 s on 16 vCPUs (AMD EPYC).", "G₀W₀ of a doped supercell in our DFT code (64 atoms): 72 s on 16 vCPUs (AMD EPYC)."]}